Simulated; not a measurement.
{"formula": "LiNbIrIn", "space_group": "F-43m", "property": "spin–orbit splittings at the band edges", "method": {"name": "r²SCAN with spin–orbit coupling", "program": "dft", "known_error": "In our tests on 11 semiconductors with no atom heavier than tellurium, r²SCAN's split-off energies were typically 5% under the measured ones (in Carrier and Wei, arXiv:cond-mat/0403409), while its gaps are usually too narrow, and its spin splittings have had only one test against measurement (Sakano et al., arXiv:1205.3005)."}, "notes": ["The bands, and so the gap, were made self-consistent with spin–orbit coupling, with no atom moved.", "The remaining notes are on the crystal's structure and ground state.", "In an intermetallic compound, boride, carbide or silicide of a transition metal, the gap in r²SCAN can be too wide as well as too narrow."], "values": {"r²SCAN_gap_without_the_coupling_eV": 0.71, "r²SCAN_gap_with_the_coupling_eV": 0.69, "valence_top_at": "W", "conduction_bottom_at": "X", "valence_spin_splitting_meV": 84, "conduction_spin_splitting_meV": 0, "conduction_spin_splitting_coefficient_α_eV_Å": 0.06}, "structure": {"cell": {"a": 6.331}, "sites": [["Li", "4a", 0, 0, 0], ["Nb", "4c", 0.25, 0.25, 0.25], ["Ir", "4b", 0.5, 0.5, 0.5], ["In", "4d", 0.75, 0.75, 0.75]], "relaxed_in": "r²SCAN", "starting_structure": "a calculated one from the Open Quantum Materials Database"}, "ground_state": {"method": "r²SCAN", "program": "dft", "energy_above_hull_meV_per_atom": 0, "magnetic_order": "none"}, "notes_on_the_results": {"notes": ["Without the coupling, neither edge is a threefold level that lies clear of the other bands, so no split-off energy is given.", "Spins at the valence edge: the band's two branches lie 84 meV apart. The edge is a valley away from the k-points at which time reversal makes them meet, so it has no linear coefficient. Of such points the band comes nearest to the edge at L, 164 meV lower, near which its branches part by 2αk, with α of 0.15 eV Å along [1 1 1] and next to nothing across it.", "Spins at the conduction edge: the band's two branches lie within 1 meV of each other. Near X they part by 2αk, with a linear coefficient α of 0.06 eV Å across [1 0 0] and next to nothing along it. The spins turn the opposite way to k as k goes round the point, in Dresselhaus's pattern. Their component along any one axis makes up at most 50% of their squared length, with each direction of k weighted by its splitting squared. The points that are equivalent to it, or nearly, have other axes, and over them all the share is 33%. Rashba's pattern makes up 0% of the spins' squared length, with the same weights."]}, "run_times": {"this_property": ["r²SCAN+SOC single point with band energies (4 atoms, 6×6×6 k-mesh, with a search for the band edges over many further k-points): 8 s on 4 vCPUs (AMD EPYC)."]}}